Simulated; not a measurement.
{"formula": "CsOsO3N", "space_group": "Pnma", "property": "effective masses", "method": {"name": "r²SCAN without spin–orbit coupling or phonons, as the bare bands' conductivity masses, averaged over each edge's carriers at 300 K", "program": "The DFT code and BoltzTraP2 26.3.1"}, "notes": ["A carrier's mass is the harmonic mean over directions.", "The distance to the next band is the least at one k-point, among the states within 0.1 eV of the edge.", "A density-of-states mass gives the effective density of states at 300 K, and can lie under the conductivity mass where a band isn't parabolic.", "Spin–orbit coupling on its heavy atoms can change the masses markedly.", "Coordinates of k are in the reciprocal axes of the conventional cell.", "The remaining notes are on the crystal's structure and ground state.", "The gap in r²SCAN is typically 20 to 30% too narrow, by our tests."], "caution": "Some of these results are doubtful; see the notes after them.", "values": {"electron_mass_mₑ": 3.6, "electron_masses_by_direction_mₑ": {"along b": 3.0, "along c": 3.4, "along a": 4.6}, "electron_density_of_states_mass_mₑ": 4.8, "effective_density_of_conduction_states_at_300_K_per_cm3": 2.6e+20, "conduction_bottom_at": "zone-boundary point k = (0, 0.5, 0)", "distance_to_the_next_conduction_band_eV": 0.0, "hole_mass_mₑ": 6.1, "hole_masses_by_direction_mₑ": {"along a": 4.6, "along c": 6.5, "along b": 8.5}, "hole_density_of_states_mass_mₑ": 5.5, "effective_density_of_valence_states_at_300_K_per_cm3": 3.2e+20, "valence_top_at": "Γ", "distance_to_the_next_valence_band_eV": 0.0}, "structure": {"cell": {"a": 8.431, "b": 7.274, "c": 8.076}, "sites": [["Cs", "4c", 0.1343, 0.25, 0.1568], ["Os", "4c", 0.1219, 0.25, 0.6601], ["O", "4c", 0.4655, 0.25, 0.9807], ["O", "8d", 0.12, 0.0537, 0.7837], ["N", "4c", 0.2918, 0.25, 0.5519]], "relaxed_in": "r²SCAN", "starting_structure": "a measured one from the Crystallography Open Database"}, "ground_state": {"method": "r²SCAN", "program": "dft", "energy_above_hull_meV_per_atom": 112, "magnetic_order": "none"}, "notes_on_the_results": {"notes": ["Two bands meet at the conduction bottom."], "on_the_method": {"known_error": "We have no test on bands as narrow as its electrons' and holes', whose masses depend strongly on the functional, and whose real carriers often hop as small polarons."}}, "run_times": {"this_property": ["r²SCAN single point with band energies, 5 runs (24 atoms, 24 k-points): from 11 s (bands at 30 k-points) to 43 s (bands at 320 k-points) on 16 vCPUs (AMD EPYC), summing to 2.0 min.", "BoltzTraP2, band interpolation and Boltzmann transport (24 atoms, 16 bands, 225 irreducible k-points): 4 s on 4 vCPUs (AMD EPYC).", "Together these used 32 vCPU-minutes."]}}